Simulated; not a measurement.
{"formula": "Y3Ag2Sn", "space_group": "Cmmm", "property": "orbital make-up of the electronic states", "method": {"name": "r²SCAN, with Löwdin's projections of the states", "program": "our DFT code", "known_error": "In our tests on 61 crystals, our DFT code and VASP agreed within 0.05 eV on a centre and 1 point on a share nine times in ten, but another choice of orbitals often changes a share by 10 to 60% of itself, and typically moves a centre by 0.1 eV, or by 0.3 for an early metal's d and 0.7 for a metal's p."}, "notes": ["Our DFT code projects the states on free atoms' orbitals, made orthogonal by Löwdin's method, and our own script averages over energy, so counts and shares are approximate.", "A shell's centre is the mean energy of the middle 80% of its filled states, over all its element's atoms, and its marks are the means around their 10% and 90% points. Its count includes its share of the bonds, so a formally empty shell has one too.", "Energies are from the Fermi level, and states are counted down to −12 eV, or −17 for Y 4d, Sn 5s and Sn 5p. A shell may have gaps between its marks, so its centre is a mean and needn't be a level. Weight in a distant band can pull a mark far out, and the centre too.", "Densities of states are of both spins, and are converged to about 5%, except beside narrow peaks and in dips. Those at the Fermi level are averaged over about 0.1 eV, so beside a steep edge they take in its tail.", "The rest of the states lies in shells that aren't named, such as most elements' outer s, or in no orbital, as between the atoms. Most metals' empty p shells aren't projected on, so their neighbours' counts and shares take in part of that weight.", "The d shell of Y is wide enough to take in part of the neighbours' states, so its weight in the filled states and at the Fermi level can be too high.", "These states are calculated without spin–orbit coupling, which would split Sn 5p."], "values": {"filled_shells": {"Y 4d": {"electrons_per_atom": 2.1, "centre_eV": -2.03, "lower_mark_eV": -5.5, "upper_mark_eV": -0.2}, "Ag 4d": {"electrons_per_atom": 9.7, "centre_eV": -5.14, "lower_mark_eV": -5.4, "upper_mark_eV": -4.7}, "Sn 5s": {"electrons_per_atom": 1.4, "centre_eV": -7.78, "lower_mark_eV": -8.6, "upper_mark_eV": -4.8}, "Sn 5p": {"electrons_per_atom": 3.2, "centre_eV": -2.43, "lower_mark_eV": -4.5, "upper_mark_eV": -0.8}}, "states_at_the_fermi_level_per_eV_per_atom": 0.79, "mean_states_per_eV_per_atom_in_ranges_from_the_fermi_level": {"−1.5 to 0 eV": 0.52, "−0.3 to 0 eV": 0.67, "0 to 0.3 eV": 0.82, "0 to 1.5 eV": 0.85}, "shares_at_the_fermi_level_percent": {"Y 4d": 72, "Sn 5p": 8, "Ag 4d": 3, "the rest": 16}, "states_at_the_fermi_level_per_eV_per_atom_of_its_element": {"Y 4d": 1.13, "Ag 4d": 0.08, "Sn 5s": 0.017, "Sn 5p": 0.39}}, "structure": {"cell": {"a": 5.11, "b": 15.55, "c": 3.761}, "sites": [["Y", "2a", 0, 0, 0], ["Y", "4i", 0, 0.33, 0], ["Ag", "4j", 0, 0.1722, 0.5], ["Sn", "2c", 0.5, 0, 0.5]], "relaxed_in": "r²SCAN", "starting_structure": "a calculated one from the Alexandria database"}, "ground_state": {"method": "r²SCAN", "program": "our DFT code", "energy_above_hull_meV_per_atom": 91, "magnetic_order": "none"}, "notes_on_the_results": {"notes": ["Within 1.5 eV of the Fermi level the density of states, per eV and atom and averaged over about 0.1 eV, is highest (1.02) at the upper end of that range. Within 1.5 eV of the Fermi level it is lowest (0.37) at −0.90 eV."]}, "run_times": {"this_property": ["Our DFT code, r²SCAN single point with density of states (6 atoms, 640 k-points, 3,528-point k-mesh for the density of states): 26 s on 16 vCPUs (AMD EPYC)."]}}